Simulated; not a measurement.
{"formula": "BaTaS3", "space_group": "P6_3/mmc", "property": "electron–phonon coupling and superconductivity", "method": {"name": "An attempt at harmonic phonons and their coupling to the electrons by linear response in r²SCAN, without spin–orbit coupling", "program": "dft", "known_error": "In our tests, several metals that have been made had an imaginary phonon in PBEsol, and of the 48 that didn't, three had one in r²SCAN."}, "structure": {"cell": {"a": 6.924, "c": 5.701}, "sites": [["Ba", "2c", "1/3", "2/3", 0.25], ["Ta", "2a", 0, 0, 0], ["S", "6h", 0.8305, 0.661, 0.25]], "relaxed_in": "r²SCAN", "starting_structure": "a measured one from the Crystallography Open Database"}, "values": {"electron_phonon_coupling_lambda": null, "superconducting_temperature_K": null}, "ground_state": {"method": "r²SCAN", "program": "dft", "energy_above_hull_meV_per_atom": 14, "magnetic_order": "none"}, "notes_on_the_results": {"notes": ["No value is given. In r²SCAN it has an imaginary harmonic phonon, of 3.2i meV at Γ, but the energy's curvature along that mode is only −0.08 eV/Å². That is small enough to be an error of the meshes or the functional. In that phonon, S has 100% of the atoms' mean square displacement. That displacement is 100% in the plane of a and b. Of the mean square motion between S and its nearest neighbours (Ta), nearly all is across the bonds. The run stops at the first phonon past about 2.5i meV, so any that it hadn't reached may be more strongly imaginary. There were 2 runs, in which the phonons' mesh, the k-points and the Fermi surface's mesh stood for supercells of the following widths. At 11, 34 and 80 Å, a calculated phonon was imaginary, at 3.0i meV. At 11, 46 and 80 Å, a calculated phonon was imaginary, at 3.2i meV. Spin–orbit coupling is left out, which may matter with Ta."]}, "run_times": {"this_property": ["r²SCAN single point, 2 runs (10 atoms): 10 s (4×4×4 k-mesh) and 17 s (441 k-points) on 4 vCPUs (AMD EPYC).", "r²SCAN relaxation (10 atoms, 252 k-points, 2 steps): 6 s on 16 vCPUs (AMD EPYC).", "r²SCAN DFPT electron–phonon coupling with its ground state, Boltzmann resistivity and Eliashberg equations, stopped early after an imaginary phonon, 2 runs (10 atoms, 2×2×2 q-mesh): 3.0 min (6×6×6 k-mesh) and 5.4 min (8×8×8 k-mesh) on 60 vCPUs (AMD EPYC).", "Together these used 8.5 vCPU-hours."]}}